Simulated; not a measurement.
{"material": "amorphous SiO₂/largely crystalline HfO₂ with an oxide layer of 50% Dy and 50% La, at 3.6×10¹⁴ cations/cm²", "family": "thinner and thicker dipole layers between amorphous silica and largely crystalline hafnia", "design": {"dopant": "La", "codopant": "Dy", "share": 50, "cations": 4}, "added_cations_1e14_per_cm2": {"Dy": 1.81, "La": 1.81}, "method": "Learned potentials made this structure. NEP89 quenched the two films, and PET-MAD relaxed them, and then, with every mass set to 25 u, melted the middle of the stack at 5000 K, held it at 3200 K for 4.5 ps, cooled it to 1400 K in 9 ps and then to 100 K, and relaxed it. r²SCAN in our DFT code at 500 eV (PAW, Γ point, dipole correction) then relaxed it for up to 12 steps, towards 0.12 eV/Å. Atoms tagged 0 stayed where the potentials put them, and those tagged 2 moved as one body. The undoped stacks' and crystalline oxides' values were calculated beforehand in our DFT code, with the same PAW files. A threshold shift is the vacuum step of a blank, which is the same stack with a layer of HfO₂, less this stack's. The learned potential is poor for open 4f shells, so it melted Y in place of Dy, and only the DFT relaxation tells the two apart. There Dy is trivalent, with its 4f electrons held in the core, so their levels are left out of the gap. The blank's layer has as many cations as this one. What HSE06 adds to the blank is taken from a blank with eight. No cell was tested for whether bonds still join the silica to the hafnia.", "check_against_measurements": "At this dose the method failed its check. With La, Al and Y, mean shifts from the blank were 0.165 V off, where predicting no shift gives 0.166, though the three came out in the measured order. From the stack with no layer, which wasn't the check's zero, they were 0.05 V off. The measured values were interpolated or scaled from other doses, and the other elements and quantities are unchecked at this one. Measured with Dy alone, in other stacks: about −0.25 V from a 1 nm cap, of which an unknown share reached the interface (Van Elshocht et al., Journal of Vacuum Science and Technology B 27, 209, 2009). Measured with La alone, in other stacks: −55 mV for each 10¹⁴/cm² (Suarez-Segovia et al., IEEE Electron Device Letters), and −0.35 V from a cap of unknown dose (Sato et al., VLSI Symposium 2008).", "limits": "There is no silicon channel, gate metal or fixed charge, and the layer was put at the interface by hand. The potentials have no explicit long-range electrostatics. PET-MAD's energies favour large dipoles more than r²SCAN's do, so it probably exaggerates differences between layers. The slab's free faces can set its gap. The melt's height is fixed by an assumed volume for each oxide, which the added thickness mostly repeats.", "note": "This is one small glass. Its step scatters from glass to glass by 0.6 to 1.2 V, depending on the layer, so only the mean of many is a prediction. A state's shares are as our DFT code divides it among the atoms, and another division would give other shares.", "caution": "Some of these results are doubtful; see the notes after them.", "zero_of_the_shifts": "The blank only adds HfO₂ to HfO₂, which should shift nothing, yet its vacuum step lies 0.21 ± 0.05 V from that of the stack with no layer, for an unknown cause. So the zero of these shifts is unsure by about that much, and those from the blank were mostly more negative than the measured ones.", "threshold_shift_of_all_cells_V": {"mean": -0.312, "standard_error": 0.072, "cells": 128, "mean_from_the_stack_with_no_layer": -0.099}, "r2SCAN": {"vacuum_step_hafnia_less_silica_eV": -1.17, "slab_gap_eV": 4.403, "highest_filled_state_shares": {"O": 0.93, "Si": 0.02, "Hf": 0.01, "Dy": 0.0, "La": 0.04}, "lowest_empty_state_shares": {"O": 0.39, "Si": 0.0, "Hf": 0.61, "Dy": 0.0, "La": 0.0}, "threshold_shift_V": -0.442, "largest_force_left_eV_per_angstrom": 0.095, "dopants": {"Dy": {"effective_coordination_number": 5.01, "oxygen_bond_angstrom": 2.278, "share_of_its_oxygens_on_Si": 0.36, "share_of_its_oxygens_on_Hf": 0.82}, "La": {"effective_coordination_number": 6.4, "oxygen_bond_angstrom": 2.453, "share_of_its_oxygens_on_Si": 0.17, "share_of_its_oxygens_on_Hf": 0.92}}, "Si_O_Si_bridges": 45, "oxygens_on_one_Si": 6, "O_O_bonds": 0}, "structure_from_the_learned_potentials": {"cell_angstrom": [10.5, 10.5, 28.0], "elements": "O O O O O O Si O O O O Si O Si O O O O O O Si Si O O O Si O O Si Si O O Si O O O Si Si O O O Si O Si O Si O O O O O Si Si Si O O Si Si O Si O Si O Si O O O Si O O O Si O Hf Hf O O Hf O Hf Hf O O Hf O O Hf O O O O O Hf Hf Hf O O O O O O Hf O Hf O O O Hf O Hf O Hf Hf Hf O O Hf O O O O O O Hf O O O O O O O O Hf O O O Hf Hf O O Hf Hf O O Dy O Dy La O La O O O O", "tags": "0111001010010010101010111001010000101100101101000110011100100100110111011222112211222222211111112221222212221112211111212111122211211221212221111111111111", "positions_angstrom": [[5.513, 0.102, 5.563], [9.725, 0.61, 9.881], [10.448, 6.495, 12.422], [6.307, 7.012, 10.27], [1.048, 9.253, 6.326], [4.401, 6.578, 8.451], [4.296, 3.68, 9.691], [0.268, 1.223, 5.522], [5.632, 0.933, 12.538], [9.171, 1.807, 7.508], [7.974, 6.078, 5.394], [4.369, 1.911, 12.266], [6.774, 4.021, 6.372], [9.333, 6.546, 8.135], [8.168, 0.341, 12.005], [2.059, 8.61, 8.64], [9.611, 8.778, 11.195], [5.366, 3.629, 8.454], [9.402, 6.605, 9.784], [2.837, 3.448, 9.013], [5.17, 7.649, 9.35], [8.251, 4.642, 6.172], [4.082, 5.018, 10.617], [7.998, 6.872, 12.144], [3.26, 5.2, 14.806], [6.03, 10.327, 8.577], [4.247, 4.987, 6.409], [6.38, 0.176, 10.1], [10.263, 1.562, 8.66], [2.502, 8.288, 10.133], [8.074, 7.434, 7.581], [4.642, 2.486, 6.154], [9.298, 1.867, 5.888], [9.106, 3.44, 5.45], [0.312, 0.414, 12.322], [2.879, 0.58, 6.062], [6.622, 10.455, 11.691], [2.662, 5.61, 11.255], [4.71, 0.629, 8.036], [7.489, 8.835, 5.467], [3.012, 0.934, 12.711], [4.408, 0.924, 6.446], [1.999, 6.765, 10.306], [1.807, 0.475, 11.656], [7.22, 0.104, 7.523], [4.048, 3.783, 14.704], [5.75, 8.758, 8.34], [9.016, 5.047, 7.561], [2.831, 7.26, 6.506], [1.856, 1.658, 10.595], [2.011, 9.486, 11.103], [1.318, 0.357, 6.442], [1.547, 7.996, 7.233], [1.602, 3.159, 10.023], [2.821, 6.382, 12.638], [1.655, 4.292, 11.192], [7.268, 7.373, 6.147], [4.265, 6.544, 6.829], [6.33, 8.931, 12.11], [5.257, 3.793, 6.841], [1.049, 0.831, 7.979], [6.455, 7.313, 11.86], [5.643, 7.14, 6.187], [7.098, 10.354, 5.911], [4.527, 2.434, 10.742], [4.106, 8.357, 10.345], [0.276, 7.023, 7.515], [9.569, 10.38, 11.332], [5.523, 6.484, 12.843], [0.19, 3.02, 9.263], [8.124, 0.929, 5.25], [9.449, 7.139, 11.357], [2.29, 4.613, 19.137], [0.546, 1.816, 22.32], [0.547, 7.071, 22.318], [5.799, 2.969, 22.741], [0.572, 9.672, 16.868], [5.769, 3.608, 17.29], [9.3, 8.221, 22.742], [9.297, 9.656, 21.214], [0.594, 0.6, 18.472], [9.401, 9.942, 19.096], [2.291, 8.219, 22.744], [7.546, 7.072, 22.323], [7.546, 0.567, 20.733], [4.046, 0.567, 20.731], [2.297, 4.405, 21.221], [5.797, 8.22, 22.75], [9.297, 5.778, 22.691], [2.471, 8.34, 14.933], [5.837, 4.636, 19.077], [2.219, 7.122, 18.833], [3.886, 7.017, 14.258], [2.222, 8.357, 17.178], [7.833, 0.659, 18.506], [9.218, 4.653, 18.963], [7.55, 3.293, 20.926], [4.046, 5.818, 20.736], [0.55, 5.81, 20.738], [5.765, 7.206, 18.811], [0.548, 3.284, 20.929], [4.046, 7.069, 22.322], [5.794, 0.529, 22.688], [2.295, 9.654, 21.213], [2.23, 1.839, 18.982], [0.546, 8.534, 20.92], [2.299, 5.777, 22.692], [5.798, 4.41, 21.217], [5.642, 7.668, 14.968], [3.874, 0.57, 18.674], [7.56, 7.316, 16.895], [5.796, 9.657, 21.219], [9.3, 4.407, 21.22], [7.514, 6.177, 18.635], [5.823, 10.336, 18.921], [9.386, 7.171, 18.606], [2.403, 3.218, 17.505], [7.965, 9.932, 16.946], [2.294, 2.966, 22.749], [7.451, 4.849, 17.053], [4.047, 3.292, 20.932], [0.645, 4.279, 17.251], [3.117, 2.656, 15.437], [4.019, 6.084, 18.634], [0.706, 6.995, 16.766], [9.295, 0.526, 22.686], [4.047, 8.54, 20.933], [0.546, 0.56, 20.735], [3.899, 7.287, 16.941], [4.445, 2.165, 17.718], [7.545, 5.819, 20.738], [5.576, 3.972, 15.269], [9.36, 8.355, 16.887], [9.297, 2.968, 22.746], [5.795, 5.778, 22.691], [3.94, 4.621, 17.263], [7.547, 1.823, 22.316], [0.577, 5.881, 18.588], [7.546, 8.541, 20.932], [2.295, 0.524, 22.685], [4.045, 1.819, 22.317], [9.147, 3.642, 17.147], [2.268, 9.745, 19.002], [9.32, 7.592, 15.02], [2.253, 0.521, 15.286], [9.394, 4.631, 15.289], [0.394, 6.201, 14.544], [5.778, 8.774, 16.904], [7.324, 2.291, 17.353], [7.414, 6.062, 14.804], [3.528, 10.14, 16.801], [9.551, 1.909, 18.302], [1.201, 1.639, 16.715], [4.254, 3.213, 13.182]]}, "structure_after_r2SCAN": {"cell_angstrom": [10.5, 10.5, 28.0], "elements": "O O O O O O Si O O O O Si O Si O O O O O O Si Si O O O Si O O Si Si O O Si O O O Si Si O O O Si O Si O Si O O O O O Si Si Si O O Si Si O Si O Si O Si O O O Si O O O Si O Hf Hf O O Hf O Hf Hf O O Hf O O Hf O O O O O Hf Hf Hf O O O O O O Hf O Hf O O O Hf O Hf O Hf Hf Hf O O Hf O O O O O O Hf O O O O O O O O Hf O O O Hf Hf O O Hf Hf O O Dy O Dy La O La O O O O", "tags": "0111001010010010101010111001010000101100101101000110011100100100110111011222112211222222211111112221222212221112211111212111122211211221212221111111111111", "positions_angstrom": [[5.513, 0.102, 5.563], [9.759, 0.558, 9.857], [10.508, 6.296, 12.376], [6.445, 7.002, 10.146], [1.048, 9.253, 6.326], [4.401, 6.578, 8.451], [4.303, 3.634, 9.679], [0.268, 1.223, 5.522], [5.716, 0.807, 12.494], [9.171, 1.807, 7.508], [7.974, 6.078, 5.394], [4.522, 1.84, 12.145], [6.774, 4.021, 6.372], [9.333, 6.546, 8.135], [8.268, 0.259, 11.988], [2.059, 8.61, 8.64], [9.754, 8.704, 11.2], [5.366, 3.629, 8.454], [9.461, 6.566, 9.762], [2.837, 3.448, 9.013], [5.223, 7.624, 9.332], [8.251, 4.642, 6.172], [4.122, 4.949, 10.633], [8.105, 6.801, 12.08], [3.944, 4.968, 14.741], [6.03, 10.327, 8.577], [4.247, 4.987, 6.409], [6.457, 0.161, 10.076], [10.263, 1.562, 8.66], [2.578, 8.289, 10.126], [8.074, 7.434, 7.581], [4.642, 2.486, 6.154], [9.298, 1.867, 5.888], [9.106, 3.44, 5.45], [0.39, 0.385, 12.286], [2.879, 0.58, 6.062], [6.738, 10.379, 11.642], [2.738, 5.555, 11.326], [4.71, 0.629, 8.036], [7.489, 8.835, 5.467], [3.134, 0.945, 12.656], [4.408, 0.924, 6.446], [2.109, 6.779, 10.428], [1.881, 0.483, 11.641], [7.22, 0.104, 7.523], [4.789, 3.605, 14.539], [5.75, 8.758, 8.34], [9.016, 5.047, 7.561], [2.831, 7.26, 6.506], [1.888, 1.659, 10.582], [2.117, 9.502, 11.088], [1.318, 0.357, 6.442], [1.547, 7.996, 7.233], [1.609, 3.156, 10.028], [2.868, 6.144, 12.808], [1.689, 4.271, 11.202], [7.268, 7.373, 6.147], [4.265, 6.544, 6.829], [6.458, 8.858, 12.042], [5.257, 3.793, 6.841], [1.049, 0.831, 7.979], [6.584, 7.261, 11.744], [5.643, 7.14, 6.187], [7.098, 10.354, 5.911], [4.578, 2.306, 10.608], [4.184, 8.346, 10.336], [0.276, 7.023, 7.515], [9.673, 10.317, 11.31], [5.492, 6.438, 12.527], [0.188, 3.01, 9.283], [8.124, 0.929, 5.25], [9.579, 7.061, 11.334], [3.219, 4.379, 18.858], [1.474, 1.559, 22.031], [1.474, 6.814, 22.029], [6.727, 2.712, 22.453], [1.488, 9.487, 16.614], [6.696, 3.376, 16.962], [10.228, 7.964, 22.454], [10.225, 9.399, 20.925], [1.493, 0.396, 18.226], [10.307, 9.681, 18.786], [3.219, 7.961, 22.455], [8.474, 6.815, 22.034], [8.474, 0.31, 20.445], [4.973, 0.31, 20.443], [3.224, 4.148, 20.932], [6.724, 7.963, 22.462], [10.224, 5.521, 22.403], [3.314, 8.358, 14.745], [6.783, 4.389, 18.781], [3.149, 6.889, 18.591], [4.554, 6.816, 14.28], [3.104, 8.177, 16.991], [8.73, 0.428, 18.223], [10.123, 4.407, 18.683], [8.478, 3.036, 20.638], [4.974, 5.561, 20.447], [1.477, 5.552, 20.45], [6.637, 6.961, 18.467], [1.476, 3.027, 20.64], [4.974, 6.812, 22.034], [6.721, 0.272, 22.399], [3.223, 9.397, 20.924], [3.159, 1.597, 18.711], [1.474, 8.276, 20.631], [3.227, 5.519, 22.404], [6.726, 4.152, 20.928], [6.496, 7.279, 14.68], [4.823, 0.345, 18.398], [8.476, 7.094, 16.65], [6.724, 9.4, 20.93], [10.228, 4.15, 20.932], [8.412, 5.92, 18.352], [6.753, 10.054, 18.632], [10.293, 6.916, 18.368], [3.297, 2.979, 17.252], [8.846, 9.723, 16.657], [3.222, 2.709, 22.461], [8.366, 4.608, 16.753], [4.974, 3.035, 20.643], [1.556, 4.059, 17.001], [4.043, 2.363, 15.291], [4.921, 5.832, 18.347], [1.612, 6.802, 16.529], [10.223, 0.269, 22.398], [4.975, 8.283, 20.645], [1.474, 0.302, 20.446], [4.712, 7.031, 16.568], [5.438, 1.95, 17.54], [8.473, 5.562, 20.45], [6.373, 3.758, 14.936], [10.253, 8.168, 16.692], [10.224, 2.711, 22.458], [6.722, 5.521, 22.402], [4.875, 4.371, 17.002], [8.474, 1.566, 22.027], [1.487, 5.651, 18.312], [8.473, 8.283, 20.643], [3.223, 0.267, 22.396], [4.973, 1.562, 22.028], [10.059, 3.38, 16.885], [3.175, 9.512, 18.742], [10.203, 7.465, 14.839], [3.061, 0.226, 15.08], [10.291, 4.375, 15.052], [1.18, 5.972, 14.31], [6.691, 8.528, 16.578], [8.256, 2.05, 17.04], [8.377, 5.858, 14.538], [4.47, 9.925, 16.577], [10.433, 1.678, 18.107], [2.023, 1.452, 16.484], [4.662, 3.185, 12.97]]}, "notes_on_the_results": {"known_limit": "Where our DFT code holds a lanthanide's 4f shell in the core, it uses pslibrary's PAW files with an added f projector. That projector was set by agreement with VASP, so a repeat in VASP isn't wholly independent. "}, "run_times": ["melt and quench of 2 cells with the learned potential PET-MAD, 64 runs (154 atoms): 1,974 to 5,751 s each on 4 vCPUs (AMD EPYC, Intel Xeon).", "r²SCAN relaxation in our DFT code, 128 runs (154 atoms): 101 to 719 s each on 16 vCPUs (AMD EPYC, Intel Xeon).", "HSE06 single point in our DFT code, 4 runs (154 atoms): 476 to 935 s each on 16 vCPUs (AMD EPYC, Intel Xeon)."]}